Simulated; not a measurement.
{"formula": "Ba3In8Ge3", "space_group": "Immm", "property": "Bader charges", "method": {"name": "r²SCAN, with Bader's analysis of the density", "program": "our DFT code", "known_error": "In our tests on over 100 crystals, our DFT code's and VASP's mean charges of an element differed by 0.01 e in the median, and by about 0.3 e at most, in perchlorates, where our DFT code's match a calculation with all the electrons."}, "notes": ["Sites are numbered by element in the order of the structure's list, and are given only where an element's atoms differ by 0.05 e or more.", "A Bader charge is not an oxidation state: in a salt it's usually smaller, and in an alloy it also counts how the atoms share the space.", "Our own script averages the atoms' charges, and gives any maximum of the density on a bond between two like atoms of a non-metal or metalloid to those atoms.", "Electrons between the atoms, as in an electride, count as an atom's unless the density has a maximum there."], "values": {"mean_charges_e": {"Ba": 1.2, "In": -0.24, "Ge": -0.56}, "charges_of_unlike_sites_e": {"In1": -0.17, "In2": -0.31}, "mean_basin_volumes_Å3": {"Ba": 28.2, "In": 29.0, "Ge": 27.3}}, "structure": {"cell": {"a": 5.074, "b": 11.286, "c": 13.924}, "sites": [["Ba", "2a", 0, 0, 0], ["Ba", "4i", 0, 0, 0.3274], ["In", "8l", 0, 0.2753, 0.1364], ["In", "8l", 0, 0.3694, 0.3387], ["Ge", "2d", 0.5, 0, 0.5], ["Ge", "4h", 0, 0.2166, 0.5]], "relaxed_in": "r²SCAN", "starting_structure": "a calculated one from the Alexandria database"}, "ground_state": {"method": "r²SCAN", "program": "our DFT code", "energy_above_hull_meV_per_atom": 128, "magnetic_order": "none"}, "run_times": {"this_property": ["Our DFT code, r²SCAN single point with Bader charges (14 atoms, 288 k-points): 26 s on 16 vCPUs (Intel Xeon)."]}}